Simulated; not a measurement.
{"formula": "Na3Pu3SnS8", "space_group": "R-3m", "property": "magnetic ground state among collinear orders", "method": {"name": "r²SCAN", "program": "dft", "known_error": "On compounds of Ce, Yb and the actinides in our tests, it told rightly whether a magnet has a net moment or is an antiferromagnet in 29 of 41, and gave moments to 30 of 43 that have no magnetic order."}, "notes": ["The moments are spins alone, and a site's is that within a sphere whose radius is about 0.4 of its atom's shortest bond.", "A label such as S1 counts that element's sites, in the structure's order.", "The values with spin–orbit coupling rest on a further run, with no atom moved and the spins started along c. All the others leave it out. A small change in an actinide's spin doesn't show that the coupling matters little.", "The polarisation is averaged over about 0.1 eV.", "A partly filled 5f shell has several states in r²SCAN, and a calculation can end in one that is up to 0.1 eV per atom above the lowest, with another gap and another ranking of the magnetic orders.", "The moments on plutonium are the spins alone, without the orbital moment, which opposes the spin and is usually as large or larger. The real moments on plutonium, and their order, may be quite different, or they may vanish. With five 5f electrons plutonium's real moment is about 1 μB at most, and with six it is zero, so a larger spin here doesn't mean a larger real moment.", "r²SCAN can give a metal moments that are too large, or that the real one lacks, and can choose the wrong order."], "caution": "Some of these results are doubtful; see the notes after them.", "structure": {"cell": {"a": 8.056, "c": 19.872}, "sites": [["Na", "9d", 0.5, 0, 0.5], ["Pu", "9e", 0.5, 0, 0], ["Sn", "3a", 0, 0, 0], ["S", "6c", 0, 0, 0.2562], ["S", "18h", 0.1558, 0.8442, 0.0731]], "relaxed_in": "r²SCAN", "starting_structure": "a calculated one from the Alexandria database"}, "values": {"magnetic_order": "ferromagnetic", "kind_of_order_is_decided_in_this_method": false, "net_moment_μB_per_formula_unit": 14.94, "magnetisation_T": 0.47, "site_moments_μB": {"Pu": 4.7, "Sn": 0.04, "S1": -0.08, "S2": -0.04}, "spin_polarisation_at_fermi_level_percent": 83, "with_spin_orbit": {"sizes_of_spin_moments_μB": {"Pu": 4.51}, "net_spin_moment_μB_per_formula_unit": 14.42}, "without_it_on_the_same_k_points": {"sizes_of_spin_moments_μB": {"Pu": 4.7}, "net_spin_moment_μB_per_formula_unit": 14.91}, "list_of_orders": [{"order": "parallel spins", "energy_meV_per_magnetic_atom": 0}, {"order": "spins opposed in none of the Pu–Pu pairs at 4.03 Å and all at 7.02 Å", "energy_meV_per_magnetic_atom": 0.2}, {"order": "spins opposed in 1/3 of the Pu–Pu pairs at 4.03 Å and 5/6 at 7.02 Å", "energy_meV_per_magnetic_atom": 24}, {"order": "spins opposed in 1/3 of the Pu–Pu pairs at 4.03 Å and 2/3 at 7.02 Å", "energy_meV_per_magnetic_atom": 24}]}, "ground_state": {"method": "r²SCAN", "program": "dft", "energy_above_hull_meV_per_atom": 21}, "notes_on_the_results": {"notes": ["By their coarse meshes of k-points, the list's energies can be several meV off.", "The magnetic order is undecided, since the lowest states are too close to rank with confidence. One of them has opposed spins and no net moment, and the values are for another.", "This is the lowest state found from eight collinear starts. The list's distances and energies, per Pu, are from rougher runs with fewer k-points, on the structure relaxed from parallel spins. With the full k-points, and relaxed only where that promised a gain, the best other state lies 0.1 meV per Pu higher. The list leaves out further states, from +31 up.", "It isn't a half-metal: the majority spin has a gap of 0.08 eV, but the Fermi level lies 0.08 eV above it. r²SCAN puts the filled 5f levels of plutonium too high and the empty ones too low, which can close a gap, and then makes its magnetic order and spin polarisation unreliable.", "Spin–orbit coupling takes the ground state's density of states at the Fermi level from 0.28 to 0.36 per eV per atom."]}}